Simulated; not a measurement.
{"formula": "Pd3Se4", "space_group": "Fd-3m", "property": "optical response and colour of a metal", "method": {"name": "r²SCAN", "program": "dft", "known_error": "In our tests on 21 metals, its reflectance near 633 nm missed the measured one by 4 percentage points in the median, but by 19 to 28 in copper, TiN and AuAl₂, and in an earlier test by 38 in VN."}, "notes": ["The spectrum is that of independent particles, without local fields or spin–orbit coupling. The free electrons' damping isn't calculated, but taken as 0.1 eV. The transitions between bands are smeared by 0.1 eV, and their lifetimes, which would smooth peaks and dips, are left out.", "A reflectance is a flat surface's at normal incidence, and the colour is that of its mirror reflection in daylight. They and ε are means over polarisations. The film is free-standing and has that mean ε, and the sunlight is AM1.5G. The sphere is far smaller than the wavelength, and a value for a range is a mean over photon energy. The dip is the lowest clear local minimum from 390 to 750 nm, and its place is only rough.", "The lowest plasmon is taken as the first energy at which ε₁ rises through zero with an ε₂ under 2, or under 5 if that zero is sharp. The strongest peak of energy loss can lie far higher."], "structure": {"origin_choice": 2, "cell": {"a": 10.547}, "sites": [["Pd", "8a", 0.125, 0.125, 0.125], ["Pd", "16d", 0.5, 0.5, 0.5], ["Se", "32e", 0.2602, 0.2602, 0.2602]], "relaxed_in": "r²SCAN", "starting_structure": "a calculated one from the Alexandria database"}, "values": {"unscreened_plasma_energy_of_free_electrons_eV": 2.82, "lowest_plasmon_eV": 5.49, "interband_onset_eV": null, "reflectance_percent": {"450 nm": 55, "550 nm": 60, "633 nm": 61, "650 nm": 60}, "permittivity_at_633_nm": {"ε1": -6.0, "ε2": 21}, "dip_in_reflectance": {"wavelength_nm": 490, "reflectance_percent": 48}, "interband_ε2": {"0.5 eV": 42, "0.75 eV": 46, "1 eV": 33, "1.25 eV": 33, "1.5 eV": 31, "2 eV": 20, "3 eV": 10, "5 eV": 4.9}, "plasmonic_quality_−ε1/ε2_at_633_nm": 0.28, "colour_CIELAB": {"L*": 81, "a*": 3, "b*": 5, "C*": 6}, "sunlight_absorbed_by_an_opaque_piece_percent": 41, "daylight_through_a_10_nm_film_percent": 28, "absorption_of_a_small_sphere_in_water_um2_per_um3": {"400 to 700 nm": 19, "700 to 1350 nm": 4.6}, "mean_interband_ε2_from_800_to_2500_nm": 36}, "ground_state": {"method": "r²SCAN", "program": "dft", "energy_above_hull_meV_per_atom": 36, "magnetic_order": "none"}, "notes_on_the_results": {"notes": ["The mean ε₁ first rises through zero at 0.36 eV, but with an ε₂ of 58 that is too damped to count as a plasmon. The lowest zero that is sharp, or has little loss, is the plasmon at 5.49 eV.", "Up to 8 eV, the mean ε₂ of the transitions between bands has local peaks of 47 at 0.7 eV, 4.9 at 5.0 eV and 5.7 at 6.9 eV. It is already over 1 at 0.3 eV, the lowest energy that is looked at, so no onset is given. A clear window, in which it stays under 1 just above the plasmon, is looked for only where the plasmon lies under 5 eV.", "Between 0.5 and 5 eV, a small sphere of it in water absorbs with its most prominent peak at 4.08 eV, where its cross-section for each volume is 89 μm² per μm³ and ε is −1.6 + 3.9i. The sphere's plasmon needs ε₁ near −3.5 and a small ε₂.", "The remaining notes are on the crystal's structure and ground state.", "An estimate puts this formula's other structure higher. It rests on a stored DFT result in the DFT code's r²SCAN+rVV10, shifted by a fit to the scale of the DFT code's r²SCAN. Only the shift depends on a structure that a learned potential relaxed."]}, "run_times": {"this_property": ["r²SCAN single point with independent-particle optics (14 atoms, 6×6×6 k-mesh, 114 empty bands): 22 min on 4 vCPUs (AMD EPYC)."]}}